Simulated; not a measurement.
{"property": "adsorption energy", "adsorbate": "HF", "adsorbate_name": "hydrogen fluoride", "adsorbate_formula": "HF", "surface": "TiN(111), with a full layer of F in the places of the next N", "series": ["Adsorption of the hydrides of C, N, O and F on TiN(111), with a full layer of F in the places of the next N, changing the element", "Adsorption of the hydrogen halides on TiN(111), with a full layer of F in the places of the next N, changing the halogen", "Adsorption of HF on TiN(111), changing how the surface is ended"], "definition": "The energy of the slab with one adsorbate, less those of the relaxed clean slab and the free adsorbate, so that a negative one means binding. It has no zero-point, thermal or spin–orbit term.", "method": "Plane-wave PAW DFT, with a dipole correction and Gaussian smearing of 0.2 eV, extrapolated to none. r²SCAN+rVV10 relaxed the slabs at a cutoff of 570 eV with a shifted 2×2 mesh, and their energies are single points with a shifted 3×3 mesh. rev-vdW-DF2 and vdW-DF2 each relaxed the lowest structure and its references again, with no search of its own (so a looser form may be lower in it) and with the slab scaled to its own lattice, at 510 eV (570 for vdW-DF2). The free adsorbate is in a box, at Γ with 0.01 eV of smearing. The DFT code's cutoffs are the middle of a smooth edge, and its single points have its search for lower electronic states. The slab's runs have no spin.", "slab": "The slab was cut from the bulk crystal, with 7 atomic layers, of which 4 are Ti. The lowest 3 are held at the bulk's places. A held layer of O covers its back. Its cell has 48 Ti, 36 N, 12 F and 12 O, and one adsorbate on one side, which is 1.08 per nm².", "search": "The learned potential PET-MAD with D3 and another learned potential proposed poses from 208 starts and 24 further moves. DFT took a few steps in 10 trials, and went on to relax 4. The search was for the whole molecule, and didn't look for its reactions, whose products may lie much lower. Starts were put in contact, so a barrier may lie between the gas and a structure here.", "known_errors": "This sort of face wasn't checked against measurements. On others r²SCAN+rVV10 mostly bound small adsorbates too strongly, with mean errors of 23% for atoms, radicals and CO on bare metals, 31% for other molecules there and 41% on bare conducting compounds. Against the RPA on its own structures, on Cu, Ru, Mo and TiN, r²SCAN+rVV10 bound molecules more strongly by 0.42 eV on average (44%, in 38 cases), and atoms and radicals by 0.45 eV (12%, in 17). rev-vdW-DF2 did so by 21% and 13%. In 70 random cases, two searches that were at least as thorough as this one differed by over 0.05 eV in five (by up to 1.2 eV, or about 50%), and in a sixth only one of them found a minimum with the molecule whole. So a lower structure is missed in a few per cent or more. In 25 cases, 1.3 to 2 times the area moved the energy by 0.02 eV on average (1%), and 0.19 at most. On ten metallic faces two more held layers moved CO's and O's energies by 0.06 eV on average (2%), and by 0.13 at most.", "notes": ["The full, ordered layer is an idealised ending."], "adsorption_energy_eV": {"r²SCAN+rVV10": -0.16, "rev-vdW-DF2": -0.13, "vdW-DF2": -0.15}, "agreement": "The 3 functionals agree on the sign. They span 0.03 eV, or 19% of r²SCAN+rVV10's value.", "in_r²SCAN+rVV10": {"geometry": {"about": "A bond here is a distance within 0.4 Å of the sum of two covalent radii, or 0.3 Å with H.", "binding": "No atom of it is within bonding distance of the surface. It donates 1 hydrogen bond.", "hydrogen_bonds_ang": [{"adsorbate F–H···F": 1.84}], "height_of_its_lowest_F_over_the_outermost_F_ang": 2.36, "its_most_changed_bonds_free_and_adsorbed_ang": {"F–H": [[0.921, 0.927]]}, "largest_move_in_the_slab_but_for_H_ang": {"F": 0.03}, "shortest_distance_to_its_periodic_images_ang": 9.72}, "parts_of_the_energy_eV": {"straining_the_slab": 0.02, "straining_the_adsorbate": 0.01, "joining_the_two_in_those_shapes": -0.19}, "rVV10's_term_within_the_whole_eV": -0.06, "bader_charges_e": {"net_on_the_adsorbate's_atoms": -0.01, "at_its_closest_bonds_before_and_after": {"adsorbate H": [0.72, 0.73], "surface F (which had bonds to 3 Ti)": [-0.79, -0.81]}}, "dipole_of_the_free_adsorbate_debye": 1.79, "work_function_clean_and_covered_eV": [4.33, 4.9], "d_band_centre_of_the_clean_site_from_the_fermi_level_eV": {"Ti": 0.66}, "vibrations": {"about": "Harmonic and unscaled. The slab is fixed. Modes against the surface are rough, and those under 100 cm⁻¹ aren't listed.", "free_per_cm": [4092], "adsorbed_per_cm": [3955, 412, 376, 120], "change_of_zero_point_energy_on_adsorption_eV": 0.05}, "structure": {"about": "In Å, from the slab's nearest atom, with z along the outward normal.", "cell_ang": [[10.347, 0.0, 0.0], [-5.174, 8.961, 0.0], [0.0, 0.0, 26.0]], "adsorbate": ["F 0.64 1.06 2.40", "H 0.31 0.51 1.74"], "nearest_atoms_of_the_slab": ["F 0.00 0.00 0.00", "F 2.61 1.48 0.04", "F -0.02 3.00 0.04", "Ti 0.90 1.56 -1.21", "F 2.59 -1.47 0.10", "F -2.57 1.51 0.10", "Ti 0.92 -1.54 -1.21", "Ti -1.80 0.03 -1.21", "F -0.02 -2.97 0.05", "F -2.56 -1.50 0.05"]}}, "as_the_other_functionals_relaxed_it": {"rev-vdW-DF2": {"lattice_longer_by_percent": 0.1, "distance_from_its_H_to_Ti_ang": 3.37}, "vdW-DF2": {"lattice_longer_by_percent": 2.5, "distance_from_its_H_to_Ti_ang": 3.37}}, "orbital_levels_from_the_vacuum_eV": {"about": "An empty level within 1.2 eV of the vacuum is left out.", "r²SCAN+rVV10": {"free_adsorbate": {"highest_filled": -10.07}}}, "runs_below": "They are those on the slab with its adsorbate, and any that ran out of memory. The references' had like inputs, and are left out with their warnings. The first steps were stopped after six on purpose, which the DFT code can call a failure.", "run_times": ["relaxations with a learned potential, and not DFT (110 atoms): 21 s on one shared H100.", "search for poses with the learned potential PET-MAD-S 1.6.0 and D3 (110 atoms): 607 s on 16 vCPUs (Intel Xeon).", "r²SCAN+rVV10 first steps from several poses in the DFT code, 3 runs (110 atoms): 509 to 1,040 s each on 8 vCPUs (AMD EPYC).", "r²SCAN+rVV10 relaxation, 3 runs (110 atoms): 293 to 449 s each on 8 vCPUs (AMD EPYC).", "r²SCAN+rVV10 forces at displaced structures, for vibrations, in the DFT code (110 atoms): 842 s on 8 vCPUs (AMD EPYC).", "r²SCAN+rVV10 single point, 3 runs (110 atoms): 511 to 737 s each on 8 vCPUs (AMD EPYC).", "rev-vdW-DF2 relaxation (110 atoms): 273 s on 8 vCPUs (AMD EPYC).", "rev-vdW-DF2 single point (110 atoms): 105 s on 8 vCPUs (AMD EPYC).", "vdW-DF2 relaxation (110 atoms): 354 s on 8 vCPUs (AMD EPYC).", "vdW-DF2 single point (110 atoms): 192 s on 8 vCPUs (AMD EPYC)."]}